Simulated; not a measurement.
{"material": "amorphous Hf₅₄Ta₂₅La₂₁ oxide", "nominal_atomic_percent": {"Hf": 17.88, "La": 6.95, "O": 66.89, "Ta": 8.28}, "how_its_cells_were_made": "The learned potential PET-MAD-S 1.6 cooled 6 melts of about 101 atoms (starting temperature 4100 to 4400 K) at 89 to 98 K/ps, with its pressure corrected to DFT's, to 45% of their starting temperature, and then to 300 K in a few ps. VASP, in r²SCAN+rVV10 without spin, then relaxed each glass's atoms and volume at 0 K. Springs kept the hot anions from pairing. So fast a quench leaves more disorder than a real glass has, and the composition may really crystallise or unmix.", "cell": "Number 6 of 6. One cell's values scatter about the glass's.", "atoms_in_the_cell": {"Hf": 18, "La": 6, "O": 65, "Ta": 8}, "structure": {"method": "A learned potential's quench, last relaxed in r²SCAN+rVV10 by our DFT code.", "cubic_cell_side_angstrom": 10.864, "positions_angstrom": {"Hf": [[6.76, 9.68, 10.12], [9.05, 6.86, 7.96], [4.46, 3.04, 2.85], [5.26, 8.08, 4.45], [10.16, 9.92, 7.56], [9.1, 1.06, 9.97], [6.24, 2.8, 10.31], [7.47, 4.86, 4.92], [6.11, 0.49, 1.9], [10.77, 4.79, 5.16], [8.86, 2.01, 6.99], [0.43, 3.78, 8.19], [4.08, 8.74, 7.56], [4.19, 8.39, 0.61], [9.41, 9.74, 1.21], [6.9, 10.15, 6.42], [3.34, 3.29, 8.94], [6.1, 5.79, 2.11]], "La": [[2.25, 0.17, 9.82], [1.6, 6.93, 9.4], [2.06, 5.94, 2.34], [3.54, 5.25, 5.78], [9.04, 8.0, 4.45], [3.5, 0.84, 5.55]], "O": [[2.35, 7.83, 6.77], [4.13, 6.57, 8.52], [5.52, 2.31, 1.24], [6.67, 3.97, 3.13], [1.43, 4.67, 6.61], [3.78, 3.07, 4.65], [2.52, 9.76, 4.35], [5.89, 1.13, 6.49], [8.1, 2.97, 0.33], [5.86, 4.99, 0.17], [6.81, 6.56, 3.98], [3.97, 2.9, 7.1], [3.14, 9.66, 1.74], [4.39, 5.09, 2.78], [1.24, 0.91, 3.82], [5.14, 10.24, 0.34], [8.42, 0.21, 7.92], [7.55, 3.0, 5.81], [0.04, 9.4, 5.56], [7.01, 9.14, 4.63], [10.01, 10.07, 3.21], [5.21, 7.66, 2.29], [1.97, 4.67, 9.37], [8.16, 5.19, 1.55], [8.77, 9.75, 10.12], [5.35, 4.11, 8.78], [9.8, 2.53, 8.8], [1.47, 0.97, 1.36], [8.5, 8.69, 6.88], [3.06, 6.77, 0.51], [3.06, 10.47, 7.57], [4.88, 9.67, 5.79], [7.26, 2.65, 8.35], [9.66, 0.81, 0.93], [7.01, 0.85, 10.27], [3.16, 7.12, 4.27], [6.01, 9.43, 8.21], [10.68, 0.89, 6.45], [5.79, 4.65, 6.07], [1.12, 4.05, 3.78], [10.11, 3.46, 6.48], [5.01, 7.22, 6.15], [8.69, 7.06, 10.07], [9.97, 2.1, 3.57], [7.1, 6.22, 8.21], [10.66, 8.11, 8.23], [1.07, 8.22, 3.05], [7.37, 9.78, 1.46], [7.66, 1.57, 2.63], [10.32, 5.48, 8.59], [0.38, 6.7, 4.86], [1.75, 2.2, 8.59], [5.9, 7.7, 10.43], [4.81, 0.92, 3.33], [9.2, 7.72, 1.96], [4.29, 1.96, 9.95], [0.57, 9.45, 0.87], [10.48, 3.38, 1.51], [9.15, 4.47, 3.81], [10.86, 0.03, 9.14], [8.45, 0.44, 5.35], [0.34, 6.11, 0.6], [3.27, 8.81, 9.6], [2.65, 3.25, 1.93], [8.89, 5.97, 5.99]], "Ta": [[5.93, 2.97, 7.01], [8.58, 3.13, 2.23], [10.21, 0.52, 4.6], [5.7, 6.06, 9.36], [0.97, 2.47, 2.46], [9.39, 6.36, 0.73], [1.66, 8.22, 5.02], [1.51, 10.05, 2.45]]}}, "density": {"method": "The volume that VASP's r²SCAN+rVV10 gave after the learned potential's quench.", "known_error": "It was 4% from the measured density (root mean square) in 45 oxide glasses and dense films.", "g_per_cm3": 8.46}, "thermal_conductivity": {"method": "Calculated by the harmonic theory of Allen and Feldman, in r²SCAN+rVV10 without spin, by our plane-wave PAW DFT code. That relaxed the cell's atoms again at its volume, to 0.003 eV/Å, and found its force constants by perturbation theory, at 500 eV and Γ. They were interpolated to 4×4×4 wavevectors, with the long-ranged forces of the Born charges. A mode's diffusivity sums its couplings to the others by the heat flux, and we gave that sum's delta function a Gaussian's standard deviation of 1.1 meV, which is four spacings of the lower half of the modes. The modes have Bose–Einstein statistics, and the structure is frozen at every temperature. Anharmonicity, the long free paths of sound waves, any electrons' heat and a film's interfaces are left out.", "known_error": "It usually reads low, and it failed its check on films. For about 55 bulk oxide glasses at room temperature, it gave a median 0.8 of the measured value, and 0.65 to 1.1 for eight in ten. About a quarter of those were measured as diffusivities, which we multiplied by our own heat capacities. For 19 oxide and nitride films the median was 0.8 too, but that range was 0.5 to 1.6, and it predicted the changes between one laboratory's films no better than assuming none. In–Zn and In–Ga–Zn oxides read 0.45 to 0.75, and no oxide of Hf or Zr could be checked. Other temperatures are nearly unchecked, and the cold values can be much lower still, as Si₃N₄'s was at 100 K.", "at_300_k_w_per_m_k": 0.771, "along_x_y_and_z_at_300_k_w_per_m_k": [0.807, 0.775, 0.732], "by_temperature_w_per_m_k": {"100 K": 0.389, "150 K": 0.532, "200 K": 0.639, "250 K": 0.716, "300 K": 0.771, "400 K": 0.841, "500 K": 0.879, "600 K": 0.902}}, "dielectric_response": {"method": "Perturbation theory in r²SCAN+rVV10 by our DFT code, on a shifted 2×2×2 mesh, with the ions' part from the harmonic modes at Γ. One soft mode can dominate that part in a cell.", "known_error": "These weren't themselves checked against measurements. In 356 oxide cells both constants were a median 2% above those of a method in VASP, whose static constant erred by about 25% against measured oxides. That one was 1.6 to 1.8 times too high for five of nine films with much La or Zr, and only 0.4 to 0.6 of the four highest measured constants, those of Nb₂O₅, SrTa₂O₆, LaLuO₃ and a bismuth borate.", "electronic_dielectric_constant": 4.35, "static_dielectric_constant": 22.4, "mean_born_charges_e": {"Hf": 5.0, "La": 4.39, "O": -2.48, "Ta": 5.64}}, "run_times": ["r²SCAN+rVV10 relaxation, perturbation theory with a field and Allen–Feldman sums in our DFT code (97 atoms): 741 s on 16 vCPUs (AMD EPYC)."]}